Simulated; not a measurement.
{"formula": "SrCa5S6", "space_group": "C2/m", "property": "infrared spectrum", "method": {"name": "r²SCAN, from the harmonic vibrations at Γ and the Born charges", "program": "our DFT code", "known_error": "In our tests of r²SCAN on 200 measured infrared and Raman lines of 41 crystals, half of the frequencies were within 1.6% and nine in ten within 7%, soft ones worst, but no intensity was compared with a measurement."}, "notes": ["By symmetry, the optical modes are 7Ag + 8Bg, seen in Raman spectra alone; and 7Au + 11Bu, seen in infrared spectra alone.", "Only a few kinds of bond are examined in naming a mode's motion, so it may also stretch others.", "The lines are at their harmonic, transverse frequencies. Stability away from Γ wasn't calculated. Intensities are areas, averaged over directions and for a mole of the formula as it's written. A relative one has the largest as 100, and is null where symmetry forbids the line. Brackets give the direction of the field that is absorbed. Only the main shares of the kinetic energy are given.", "The remaining notes are on the crystal's structure and ground state.", "The gap in r²SCAN is typically 20 to 30% too narrow, by our tests."], "caution": "Some of these results are doubtful; see the notes after them.", "structure": {"cell": {"a": 7.053, "b": 12.215, "c": 7.05, "beta": 109.49}, "sites": [["Sr", "2a", 0, 0, 0], ["Ca", "2d", 0, 0.5, 0.5], ["Ca", "4g", 0, 0.3331, 0], ["Ca", "4h", 0, 0.1664, 0.5], ["S", "4i", 0.2561, 0, 0.7447], ["S", "8j", 0.2446, 0.3294, 0.746]], "relaxed_in": "r²SCAN", "starting_structure": "a calculated one from the Alexandria database"}, "values": {"infrared_active_lines": 18, "strongest_line_cm-1": 212, "its_intensity_km_per_mol": 1309, "total_intensity_km_per_mol": 5155, "highest_polar_longitudinal_frequency_cm-1": 341, "lines": [{"frequency_cm-1": 125, "symmetry": "Bu (⊥ b)", "relative_intensity": 1, "raman_active": false, "kinetic_energy": "Sr 64%, Ca 21%"}, {"frequency_cm-1": 132, "symmetry": "Au (∥ b)", "relative_intensity": 0, "raman_active": false, "kinetic_energy": "Sr 62%, Ca 26%"}, {"frequency_cm-1": 133, "symmetry": "Bu (⊥ b)", "relative_intensity": 0, "raman_active": false, "kinetic_energy": "Sr 65%, Ca 23%"}, {"frequency_cm-1": 151, "symmetry": "Bg", "relative_intensity": null, "raman_active": true, "kinetic_energy": "Ca 87%"}, {"frequency_cm-1": 155, "symmetry": "Bu (⊥ b)", "relative_intensity": 0, "raman_active": false, "kinetic_energy": "Ca 92%"}, {"frequency_cm-1": 159, "symmetry": "Bg", "relative_intensity": null, "raman_active": true, "kinetic_energy": "Ca 86%"}, {"frequency_cm-1": 160, "symmetry": "Au (∥ b)", "relative_intensity": 0, "raman_active": false, "kinetic_energy": "Ca 91%"}, {"frequency_cm-1": 164, "symmetry": "Bg", "relative_intensity": null, "raman_active": true, "kinetic_energy": "Ca 79%, S 21%"}, {"frequency_cm-1": 164, "symmetry": "Ag", "relative_intensity": null, "raman_active": true, "kinetic_energy": "Ca 77%, S 23%"}, {"frequency_cm-1": 166, "symmetry": "Bu (⊥ b)", "relative_intensity": 0, "raman_active": false, "kinetic_energy": "Ca 80%, S 19%"}, {"frequency_cm-1": 189, "symmetry": "Bg", "relative_intensity": null, "raman_active": true, "kinetic_energy": "S 95%", "motion": "stretches Ca–S"}, {"frequency_cm-1": 190, "symmetry": "Ag", "relative_intensity": null, "raman_active": true, "kinetic_energy": "S 97%", "motion": "stretches Ca–S"}, {"frequency_cm-1": 194, "symmetry": "Au (∥ b)", "relative_intensity": 19, "raman_active": false, "kinetic_energy": "Ca 70%, S 17%"}, {"frequency_cm-1": 195, "symmetry": "Bu (⊥ b)", "relative_intensity": 10, "raman_active": false, "kinetic_energy": "S 55%, Ca 36%"}, {"frequency_cm-1": 197, "symmetry": "Bu (⊥ b)", "relative_intensity": 19, "raman_active": false, "kinetic_energy": "S 59%, Ca 39%", "motion": "stretches Ca–S"}, {"frequency_cm-1": 202, "symmetry": "Au (∥ b)", "relative_intensity": 8, "raman_active": false, "kinetic_energy": "S 87%", "motion": "stretches Ca–S"}, {"frequency_cm-1": 206, "symmetry": "Bg", "relative_intensity": null, "raman_active": true, "kinetic_energy": "S 53%, Ca 47%"}, {"frequency_cm-1": 212, "symmetry": "Bu (⊥ b)", "relative_intensity": 100, "raman_active": false, "kinetic_energy": "S 58%, Ca 42%", "motion": "stretches Ca–S"}, {"frequency_cm-1": 215, "symmetry": "Ag", "relative_intensity": null, "raman_active": true, "kinetic_energy": "Ca 84%, S 16%"}, {"frequency_cm-1": 216, "symmetry": "Bg", "relative_intensity": null, "raman_active": true, "kinetic_energy": "S 59%, Ca 41%", "motion": "stretches Ca–S"}, {"frequency_cm-1": 218, "symmetry": "Bu (⊥ b)", "relative_intensity": 79, "raman_active": false, "kinetic_energy": "Ca 53%, S 45%", "motion": "stretches Ca–S"}, {"frequency_cm-1": 220, "symmetry": "Ag", "relative_intensity": null, "raman_active": true, "kinetic_energy": "S 84%, Ca 16%", "motion": "stretches Ca–S"}, {"frequency_cm-1": 221, "symmetry": "Au (∥ b)", "relative_intensity": 90, "raman_active": false, "kinetic_energy": "S 52%, Ca 48%", "motion": "stretches Ca–S"}, {"frequency_cm-1": 232, "symmetry": "Bg", "relative_intensity": null, "raman_active": true, "kinetic_energy": "S 77%, Ca 23%", "motion": "stretches Ca–S"}, {"frequency_cm-1": 239, "symmetry": "Bu (⊥ b)", "relative_intensity": 24, "raman_active": false, "kinetic_energy": "S 72%, Ca 15%", "motion": "stretches Sr–S and Ca–S"}, {"frequency_cm-1": 239, "symmetry": "Au (∥ b)", "relative_intensity": 0, "raman_active": false, "kinetic_energy": "S 95%", "motion": "stretches Ca–S"}, {"frequency_cm-1": 240, "symmetry": "Bg", "relative_intensity": null, "raman_active": true, "kinetic_energy": "S 68%, Ca 32%", "motion": "stretches Ca–S"}, {"frequency_cm-1": 245, "symmetry": "Ag", "relative_intensity": null, "raman_active": true, "kinetic_energy": "S 95%", "motion": "stretches Ca–S"}, {"frequency_cm-1": 250, "symmetry": "Ag", "relative_intensity": null, "raman_active": true, "kinetic_energy": "S 88%", "motion": "stretches Ca–S"}, {"frequency_cm-1": 254, "symmetry": "Bu (⊥ b)", "relative_intensity": 18, "raman_active": false, "kinetic_energy": "S 63%, Ca 31%"}, {"frequency_cm-1": 257, "symmetry": "Au (∥ b)", "relative_intensity": 13, "raman_active": false, "kinetic_energy": "S 89%"}, {"frequency_cm-1": 268, "symmetry": "Bu (⊥ b)", "relative_intensity": 10, "raman_active": false, "kinetic_energy": "Ca 85%", "motion": "stretches Ca–S"}, {"frequency_cm-1": 272, "symmetry": "Ag", "relative_intensity": null, "raman_active": true, "kinetic_energy": "S 97%"}]}, "ground_state": {"method": "r²SCAN", "program": "our DFT code", "energy_above_hull_meV_per_atom": 10, "magnetic_order": "none"}, "repeats": [{"of": "the infrared spectrum", "report": ["Where the record gives no value, any figure that this repeat has for it isn't a value either.", "The force constants were calculated again, by displacements in VASP with r²SCAN, on the first calculation's structure, with no atom relaxed again. The highest mode lies at 272 cm⁻¹. The line at 212 cm⁻¹ moves to 211. The strengths rest on Born charges from finite fields in VASP with r²SCAN. The strongest line, at 211 cm⁻¹ and of symmetry Bu, has 1294 km/mol for each formula unit. All the infrared modes together have 5119, or 17.88 km/mol for each Å³. The strongest has 25% of the whole spectrum's strength. The next, at 220 cm⁻¹, is 90% as strong as the strongest, so a small error could make them change places."]}], "notes_on_the_results": {"notes": ["The second strongest line, at 221 cm⁻¹, is 90% as strong as the strongest, so a small error could make them change places.", "The Born charges, as means over directions and each element's atoms, are 2.38 for Sr, 2.33 for Ca and −2.34 for S."]}, "run_times": {"this_property": ["Our DFT code, r²SCAN DFPT Γ-point phonons, permittivity and Born charges with their ground state (12 atoms, 36 k-points, further k-points of its own for the field's response): 26 s on 16 vCPUs (AMD EPYC)."]}}